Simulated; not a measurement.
{"formula": "AgAlO2", "space_group": "P6_3/mmc", "property": "spin–orbit splittings at the band edges", "method": {"name": "r²SCAN with spin–orbit coupling", "program": "dft", "known_error": "In our tests on 11 semiconductors with no atom heavier than tellurium, r²SCAN's split-off energies were typically 5% under the measured ones (in Carrier and Wei, arXiv:cond-mat/0403409), while its gaps are usually too narrow, and its spin splittings have had only one test against measurement (Sakano et al., arXiv:1205.3005)."}, "notes": ["The bands, and so the gap, were made self-consistent with spin–orbit coupling, with no atom moved.", "The crystal has an inversion, which with time reversal keeps every level twofold, so no band's spins are split.", "Coordinates of k are in the reciprocal axes of the conventional cell.", "The remaining notes are on the crystal's structure and ground state.", "r²SCAN puts Cu's and Ag's filled d levels too high, so such a compound's gap is typically 0.8 to 1.5 eV too narrow, and can close."], "structure": {"cell": {"a": 2.88, "c": 12.26}, "sites": [["Ag", "2c", "1/3", "2/3", 0.25], ["Al", "2a", 0, 0, 0], ["O", "4f", "1/3", "2/3", 0.0779]], "relaxed_in": "r²SCAN", "starting_structure": "a measured one from the Crystallography Open Database"}, "values": {"r²SCAN_gap_without_the_coupling_eV": 1.9, "r²SCAN_gap_with_the_coupling_eV": 1.89, "valence_top_at": "near k = (0.41, 0.14, 0)", "conduction_bottom_at": "Γ", "valence_spin_splitting_meV": 0, "valence_spin_splitting_coefficient_α_eV_Å": 0, "conduction_spin_splitting_meV": 0, "conduction_spin_splitting_coefficient_α_eV_Å": 0}, "measured": ["Measured on AgAlO2 (orthorhombic β, Pna21): band gap 2.95 eV.", "Measured on AgAlO2 (Pna21): optical gap 2.8 eV (give or take 0.1, at an unstated temperature, by diffuse reflectance, on a powder)."], "ground_state": {"method": "r²SCAN", "program": "dft", "energy_above_hull_meV_per_atom": 0, "magnetic_order": "none"}, "notes_on_the_results": {"notes": ["Without the coupling, neither edge is a threefold level that lies clear of the other bands, so no split-off energy is given."]}, "run_times": {"this_property": ["r²SCAN+SOC single point with band energies (8 atoms, 128 k-points, with a search for the band edges): 26 s on 16 vCPUs (AMD EPYC)."]}}